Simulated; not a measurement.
{"formula": "Hf6Co7Al16", "space_group": "Fm-3m", "property": "shifts of the vibrations at Γ with pressure", "method": {"name": "harmonic modes at Γ, from force constants by displacements in r²SCAN, in cells with 2% less and more volume, with the shape and atoms relaxed, in the same magnetic order", "program": "The DFT code, with our own scripts for the modes and their slopes", "known_error": "In our only test on a metal, Sb, the slope was nearly twice the measured one, while in 14 insulators without moments, half of 62 measured slopes, all under 10 cm⁻¹ per GPa, were met within 0.4."}, "notes": ["A Grüneisen parameter is −d ln ν/d ln V, and a slope is that times the frequency over the bulk modulus, both at zero pressure and 0 K.", "In our tests, two codes' Grüneisen parameters differed by up to 0.15 for lines above 170 cm⁻¹, and mostly by up to 0.4 for those from 90 to 150, and none under 90 was compared. For a line near 90 cm⁻¹ that pressure softens fast, they were −5.9 and −4.4.", "In our tests on 20 non-magnetic metals in r²SCAN, 1.5 times the k-points along each axis changed the highest line's Grüneisen parameter by 3% or less in 18, and by 10 and 14% in the other two.", "The k-points can move a metal's low modes far: in our tests a denser mesh raised one by half in one metal, and made a large imaginary one real in another.", "The values leave out spin–orbit coupling.", "The remaining notes are on the crystal's structure and ground state.", "r²SCAN can give a metal moments that are too large, or that the real one lacks, and can choose the wrong order."], "caution": "Some of these results are doubtful; see the notes after them.", "values": {"highest_mode_slope_cm-1_per_GPa": 4.5, "highest_mode_gruneisen_parameter": 1.56, "least_gruneisen_parameter_of_modes_from_50_cm-1": 0.8, "modes": [{"frequency_cm-1": 76, "symmetry": "Eg", "allowed_in": "Raman", "gruneisen_parameter": 0.8, "slope_cm-1_per_GPa": 0.4, "kinetic_energy_and_motion": "Hf 96%"}, {"frequency_cm-1": 98, "symmetry": "T2u", "allowed_in": "neither Raman nor infrared", "gruneisen_parameter": 1.0, "slope_cm-1_per_GPa": 0.7, "kinetic_energy_and_motion": "Hf 59%, Co 32%"}, {"frequency_cm-1": 98, "symmetry": "T2g", "allowed_in": "Raman", "gruneisen_parameter": 1.9, "slope_cm-1_per_GPa": 1.3, "kinetic_energy_and_motion": "Hf 90%"}, {"frequency_cm-1": 100, "symmetry": "T1u", "allowed_in": "infrared", "gruneisen_parameter": 1.0, "slope_cm-1_per_GPa": 0.7, "kinetic_energy_and_motion": "Hf 94%"}, {"frequency_cm-1": 100, "symmetry": "A1g", "allowed_in": "Raman", "gruneisen_parameter": 1.0, "slope_cm-1_per_GPa": 0.7, "kinetic_energy_and_motion": "Hf 100%"}, {"frequency_cm-1": 120, "symmetry": "T1g", "allowed_in": "neither Raman nor infrared", "gruneisen_parameter": 1.5, "slope_cm-1_per_GPa": 1.3, "kinetic_energy_and_motion": "Hf 97%"}, {"frequency_cm-1": 138, "symmetry": "T1u", "allowed_in": "infrared", "gruneisen_parameter": 1.4, "slope_cm-1_per_GPa": 1.4, "kinetic_energy_and_motion": "Co 55%, Hf 32%"}, {"frequency_cm-1": 144, "symmetry": "T2u", "allowed_in": "neither Raman nor infrared", "gruneisen_parameter": 1.5, "slope_cm-1_per_GPa": 1.5, "kinetic_energy_and_motion": "Co 72%, Hf 22%"}, {"frequency_cm-1": 170, "symmetry": "T2u", "allowed_in": "neither Raman nor infrared", "gruneisen_parameter": 1.26, "slope_cm-1_per_GPa": 1.5, "kinetic_energy_and_motion": "Co 80%, Hf 16%"}, {"frequency_cm-1": 174, "symmetry": "T1u", "allowed_in": "infrared", "gruneisen_parameter": 1.47, "slope_cm-1_per_GPa": 1.8, "kinetic_energy_and_motion": "Co 91%"}, {"frequency_cm-1": 209, "symmetry": "Eu", "allowed_in": "neither Raman nor infrared", "gruneisen_parameter": 1.05, "slope_cm-1_per_GPa": 1.5, "kinetic_energy_and_motion": "Co 80%, Al 20%"}, {"frequency_cm-1": 209, "symmetry": "T1u", "allowed_in": "infrared", "gruneisen_parameter": 1.49, "slope_cm-1_per_GPa": 2.2, "kinetic_energy_and_motion": "Co 91%"}, {"frequency_cm-1": 227, "symmetry": "T1u", "allowed_in": "infrared", "gruneisen_parameter": 1.01, "slope_cm-1_per_GPa": 1.6, "kinetic_energy_and_motion": "Co 82%"}, {"frequency_cm-1": 235, "symmetry": "T1g", "allowed_in": "neither Raman nor infrared", "gruneisen_parameter": 1.37, "slope_cm-1_per_GPa": 2.2, "kinetic_energy_and_motion": "Al 100%"}, {"frequency_cm-1": 240, "symmetry": "Eu", "allowed_in": "neither Raman nor infrared", "gruneisen_parameter": 1.12, "slope_cm-1_per_GPa": 1.9, "kinetic_energy_and_motion": "Al 96%"}, {"frequency_cm-1": 255, "symmetry": "A2u", "allowed_in": "neither Raman nor infrared", "gruneisen_parameter": 1.8, "slope_cm-1_per_GPa": 3.2, "kinetic_energy_and_motion": "Co 78%, Al 22%"}, {"frequency_cm-1": 260, "symmetry": "T2g", "allowed_in": "Raman", "gruneisen_parameter": 1.44, "slope_cm-1_per_GPa": 2.6, "kinetic_energy_and_motion": "Al 99%"}, {"frequency_cm-1": 278, "symmetry": "Eg", "allowed_in": "Raman", "gruneisen_parameter": 1.47, "slope_cm-1_per_GPa": 2.9, "kinetic_energy_and_motion": "Al 96%"}, {"frequency_cm-1": 280, "symmetry": "T1u", "allowed_in": "infrared", "gruneisen_parameter": 1.37, "slope_cm-1_per_GPa": 2.7, "kinetic_energy_and_motion": "Al 75%, Co 21%"}, {"frequency_cm-1": 286, "symmetry": "T2g", "allowed_in": "Raman", "gruneisen_parameter": 1.64, "slope_cm-1_per_GPa": 3.3, "kinetic_energy_and_motion": "Al 92%"}, {"frequency_cm-1": 286, "symmetry": "A2u", "allowed_in": "neither Raman nor infrared", "gruneisen_parameter": 1.42, "slope_cm-1_per_GPa": 2.8, "kinetic_energy_and_motion": "Al 78%, Co 22%"}, {"frequency_cm-1": 293, "symmetry": "T2u", "allowed_in": "neither Raman nor infrared", "gruneisen_parameter": 1.49, "slope_cm-1_per_GPa": 3.0, "kinetic_energy_and_motion": "Al 90%"}, {"frequency_cm-1": 302, "symmetry": "T1u", "allowed_in": "infrared", "gruneisen_parameter": 1.27, "slope_cm-1_per_GPa": 2.7, "kinetic_energy_and_motion": "Al 90%"}, {"frequency_cm-1": 308, "symmetry": "T2g", "allowed_in": "Raman", "gruneisen_parameter": 1.39, "slope_cm-1_per_GPa": 3.0, "kinetic_energy_and_motion": "Al 99%"}, {"frequency_cm-1": 312, "symmetry": "A1g", "allowed_in": "Raman", "gruneisen_parameter": 1.17, "slope_cm-1_per_GPa": 2.5, "kinetic_energy_and_motion": "Al 100%"}, {"frequency_cm-1": 323, "symmetry": "T1u", "allowed_in": "infrared", "gruneisen_parameter": 1.56, "slope_cm-1_per_GPa": 3.5, "kinetic_energy_and_motion": "Al 80%, Co 19%"}, {"frequency_cm-1": 352, "symmetry": "T1g", "allowed_in": "neither Raman nor infrared", "gruneisen_parameter": 1.34, "slope_cm-1_per_GPa": 3.3, "kinetic_energy_and_motion": "Al 98%"}, {"frequency_cm-1": 357, "symmetry": "A2u", "allowed_in": "neither Raman nor infrared", "gruneisen_parameter": 1.41, "slope_cm-1_per_GPa": 3.5, "kinetic_energy_and_motion": "Al 100%"}, {"frequency_cm-1": 365, "symmetry": "Eg", "allowed_in": "Raman", "gruneisen_parameter": 1.39, "slope_cm-1_per_GPa": 3.5, "kinetic_energy_and_motion": "Al 100%"}, {"frequency_cm-1": 372, "symmetry": "T2u", "allowed_in": "neither Raman nor infrared", "gruneisen_parameter": 1.44, "slope_cm-1_per_GPa": 3.7, "kinetic_energy_and_motion": "Al 92%"}, {"frequency_cm-1": 387, "symmetry": "Eu", "allowed_in": "neither Raman nor infrared", "gruneisen_parameter": 1.5, "slope_cm-1_per_GPa": 4.0, "kinetic_energy_and_motion": "Al 84%, Co 16%"}, {"frequency_cm-1": 393, "symmetry": "A1g", "allowed_in": "Raman", "gruneisen_parameter": 1.5, "slope_cm-1_per_GPa": 4.1, "kinetic_energy_and_motion": "Al 100%"}, {"frequency_cm-1": 395, "symmetry": "T2g", "allowed_in": "Raman", "gruneisen_parameter": 1.48, "slope_cm-1_per_GPa": 4.1, "kinetic_energy_and_motion": "Al 100%"}, {"frequency_cm-1": 412, "symmetry": "T1u", "allowed_in": "infrared", "gruneisen_parameter": 1.56, "slope_cm-1_per_GPa": 4.5, "kinetic_energy_and_motion": "Al 92%"}], "bulk_modulus_GPa": 143}, "structure": {"cell": {"a": 11.923}, "sites": [["Hf", "24e", 0.3039, 0, 0], ["Co", "4a", 0, 0, 0], ["Co", "24d", 0, 0.25, 0.25], ["Al", "32f", 0.1183, 0.1183, 0.1183], ["Al", "32f", 0.3337, 0.3337, 0.3337]], "relaxed_in": "r²SCAN", "starting_structure": "a calculated one from the Materials Project"}, "ground_state": {"method": "r²SCAN", "program": "dft", "energy_above_hull_meV_per_atom": 0, "magnetic_order": "ferrimagnetic"}, "notes_on_the_results": {"notes": ["If it's really a metal, free electrons largely hide the infrared lines.", "A separate calculation of its harmonic spectrum, by frozen waves, found no imaginary mode at its own wavevectors."]}, "run_times": {"this_property": ["r²SCAN relaxation in a fixed cell, 3 runs (29 atoms, 6×6×6 k-mesh, spin-polarised): from 38 s (2 steps) to 1.8 min (4 steps) on 16 vCPUs (AMD EPYC), summing to 3.1 min.", "r²SCAN finite-difference Γ-point phonons with their ground state, 3 runs (29 atoms, 6×6×6 k-mesh, spin-polarised): 18 to 26 min each on 16 vCPUs (AMD EPYC), summing to 69 min.", "Together these used 19 vCPU-hours."]}}